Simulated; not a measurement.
{"series": "A free film of a compound in the phase polar orthorhombic (Pca2₁) with (111) faces, 8 layers of cations thick, with its lattice free, bare", "what_changes": "the compound", "about": "These values are gathered from the members' own records, and the series may have further members that aren't given here. A pair of members is compared in the methods that have both. The methods disagree on it if two put it in opposite orders, each by more than any stated margin, and it's otherwise too close to tell if one is within that margin. Signs are counted likewise. A percentage is null where the mean size is within the margin. Agreement between methods doesn't show that they're right.", "quantities": [{"quantity": "the film's energy over the compound's usual crystal, in meV per cation", "methods_and_checks": ["Single points, in VASP unless another code is named, on r²SCAN+rVV10 structures that the learned potential PET-MAD searched, at 0 K with static nuclei. One-shot HSE06 is HSE06's energy and levels on r²SCAN+rVV10's orbitals, without self-consistency. r²SCAN+rVV10's bare surface energies, as means over Wulff shapes, against 17 measured on oxides, nearly all by calorimetry on powders: 28% off on average (our mark is 25%), and 7 are too large in size; the changes between them are 79% off (mark 50%), and 37 of 49 go the right way. This missed our marks. The measurements disagree too: monoclinic ZrO2 has 3.45 J/m² by its heat of solution (Radha et al., 2009), and 1.93 by that of adsorbing water (Drazin and Castro, 2015). r²SCAN+rVV10's shifts of the outer atoms, against 18 from diffraction on TiO2, Al2O3, MgO and ZnO: 64% off on average (our mark is 40%), and 12 are too large in size; 16 of 18 have the right sign. This missed our marks. A search with twice the effort, from another seed, found a lower form, by over 0.02 J/m², in 0 of 40 bare films that keep their phase. The largest gain was 0.00 J/m², or 0% of their mean surface energy. The records give the forms so found, but a film with no such start may have missed as much."], "members": [{"member": "HfO2", "note": "Its faces have over 11 μC/cm² of uncancelled charge.", "r²SCAN+rVV10": 371.8, "r²SCAN": 343.3, "PBEsol": 326.2, "LDA": 352.6, "one-shot HSE06": 325.0}, {"member": "ZrO2", "note": "Its faces have over 11 μC/cm² of uncancelled charge.", "r²SCAN+rVV10": 332.5, "r²SCAN": 305.1, "PBEsol": 293.9, "LDA": 320.2, "one-shot HSE06": 294.9}, {"member": "Hf0.5Zr0.5O2", "note": "Its faces have over 11 μC/cm² of uncancelled charge.", "r²SCAN+rVV10": 347.3, "r²SCAN": 319.7, "PBEsol": 306.9, "LDA": 332.5, "one-shot HSE06": 306.0}], "agreement": {"margin": 3.0, "all methods": {"on_each_member's_sign": {"agree": 3, "disagree": 0}, "on_each_pair's_order": {"agree": 3, "disagree": 0}}, "r²SCAN against r²SCAN+rVV10": {"on_each_member's_sign": {"agree": 3, "disagree": 0}, "on_each_pair's_order": {"agree": 3, "disagree": 0}, "mean_difference": -27.8, "mean_absolute_difference_as_percent_of_the_mean_size": 7.9, "mean_absolute_difference_in_changes_between_members_as_percent_of_their_mean_size": 2.8}, "PBEsol against r²SCAN+rVV10": {"on_each_member's_sign": {"agree": 3, "disagree": 0}, "on_each_pair's_order": {"agree": 3, "disagree": 0}, "mean_difference": -41.5, "mean_absolute_difference_as_percent_of_the_mean_size": 11.8, "mean_absolute_difference_in_changes_between_members_as_percent_of_their_mean_size": 17.8}, "LDA against r²SCAN+rVV10": {"on_each_member's_sign": {"agree": 3, "disagree": 0}, "on_each_pair's_order": {"agree": 3, "disagree": 0}, "mean_difference": -15.4, "mean_absolute_difference_as_percent_of_the_mean_size": 4.4, "mean_absolute_difference_in_changes_between_members_as_percent_of_their_mean_size": 17.6}, "one-shot HSE06 against r²SCAN+rVV10": {"on_each_member's_sign": {"agree": 3, "disagree": 0}, "on_each_pair's_order": {"agree": 3, "disagree": 0}, "mean_difference": -41.9, "mean_absolute_difference_as_percent_of_the_mean_size": 12.0, "mean_absolute_difference_in_changes_between_members_as_percent_of_their_mean_size": 23.4}}}, {"quantity": "the film's gap, in eV", "methods_and_checks": ["Single points, in VASP unless another code is named, on r²SCAN+rVV10 structures that the learned potential PET-MAD searched, at 0 K with static nuclei. One-shot HSE06 is HSE06's energy and levels on r²SCAN+rVV10's orbitals, without self-consistency. The crystals' ionisation energies in HSE06, one-shot or self-consistent, against 9 from photoemission on oxides and GaN: 7% off on average (our mark is 10%), and 3 are too large in size; the changes between them are 71% off (mark 50%), and 24 of 27 go the right way. This missed our marks. A search with twice the effort, from another seed, found a lower form, by over 0.02 J/m², in 0 of 40 bare films that keep their phase. The largest gain was 0.00 J/m², or 0% of their mean surface energy. The records give the forms so found, but a film with no such start may have missed as much. One-shot gaps are wider than self-consistent ones by 10% in TiO2, 32% in CeO2, and within 5% of them in our other compounds that had both."], "members": [{"member": "HfO2", "note": "Its faces have over 11 μC/cm² of uncancelled charge.", "r²SCAN+rVV10": 1.32, "one-shot HSE06": 2.49}, {"member": "ZrO2", "note": "Its faces have over 11 μC/cm² of uncancelled charge.", "r²SCAN+rVV10": 1.69, "one-shot HSE06": 2.89}, {"member": "Hf0.5Zr0.5O2", "note": "Its faces have over 11 μC/cm² of uncancelled charge.", "r²SCAN+rVV10": 1.5, "one-shot HSE06": 2.71}], "agreement": {"margin": 0.05, "one-shot HSE06 against r²SCAN+rVV10": {"on_each_member's_sign": {"agree": 3, "disagree": 0}, "on_each_pair's_order": {"agree": 3, "disagree": 0}, "mean_difference": 1.19, "mean_absolute_difference_as_percent_of_the_mean_size": 79.4, "mean_absolute_difference_in_changes_between_members_as_percent_of_their_mean_size": 10.8}}}, {"quantity": "the mean strain of the free lattice, in per cent", "methods_and_checks": ["Single points, in VASP unless another code is named, on r²SCAN+rVV10 structures that the learned potential PET-MAD searched, at 0 K with static nuclei. One-shot HSE06 is HSE06's energy and levels on r²SCAN+rVV10's orbitals, without self-consistency. It hasn't been checked against measurements. A search with twice the effort, from another seed, found a lower form, by over 0.02 J/m², in 0 of 40 bare films that keep their phase. The largest gain was 0.00 J/m², or 0% of their mean surface energy. The records give the forms so found, but a film with no such start may have missed as much."], "members": [{"member": "HfO2", "note": "Its faces have over 11 μC/cm² of uncancelled charge.", "r²SCAN+rVV10": -0.58}, {"member": "ZrO2", "note": "Its faces have over 11 μC/cm² of uncancelled charge.", "r²SCAN+rVV10": -0.55}, {"member": "Hf0.5Zr0.5O2", "note": "Its faces have over 11 μC/cm² of uncancelled charge.", "r²SCAN+rVV10": -0.58}]}, {"quantity": "the vacuum's level beside the polarisation's negative face, over that beside its positive one, in eV", "methods_and_checks": ["Single points, in VASP unless another code is named, on r²SCAN+rVV10 structures that the learned potential PET-MAD searched, at 0 K with static nuclei. One-shot HSE06 is HSE06's energy and levels on r²SCAN+rVV10's orbitals, without self-consistency. It hasn't been checked against measurements. A search with twice the effort, from another seed, found a lower form, by over 0.02 J/m², in 0 of 40 bare films that keep their phase. The largest gain was 0.00 J/m², or 0% of their mean surface energy. The records give the forms so found, but a film with no such start may have missed as much."], "members": [{"member": "HfO2", "note": "Its faces have over 11 μC/cm² of uncancelled charge.", "r²SCAN+rVV10": 3.83, "r²SCAN": 3.83, "PBEsol": 3.48, "LDA": 3.46}, {"member": "ZrO2", "note": "Its faces have over 11 μC/cm² of uncancelled charge.", "r²SCAN+rVV10": 2.71, "r²SCAN": 2.7, "PBEsol": 2.45, "LDA": 2.47}, {"member": "Hf0.5Zr0.5O2", "note": "Its faces have over 11 μC/cm² of uncancelled charge.", "r²SCAN+rVV10": 3.29, "r²SCAN": 3.3, "PBEsol": 2.99, "LDA": 3.01}], "agreement": {"margin": 0.05, "all methods": {"on_each_member's_sign": {"agree": 3, "disagree": 0}, "on_each_pair's_order": {"agree": 3, "disagree": 0}}, "r²SCAN against r²SCAN+rVV10": {"on_each_member's_sign": {"agree": 3, "disagree": 0}, "on_each_pair's_order": {"agree": 3, "disagree": 0}, "mean_difference": 0.0, "mean_absolute_difference_as_percent_of_the_mean_size": 0.2, "mean_absolute_difference_in_changes_between_members_as_percent_of_their_mean_size": 1.8}, "PBEsol against r²SCAN+rVV10": {"on_each_member's_sign": {"agree": 3, "disagree": 0}, "on_each_pair's_order": {"agree": 3, "disagree": 0}, "mean_difference": -0.303, "mean_absolute_difference_as_percent_of_the_mean_size": 9.3, "mean_absolute_difference_in_changes_between_members_as_percent_of_their_mean_size": 8.0}, "LDA against r²SCAN+rVV10": {"on_each_member's_sign": {"agree": 3, "disagree": 0}, "on_each_pair's_order": {"agree": 3, "disagree": 0}, "mean_difference": -0.297, "mean_absolute_difference_as_percent_of_the_mean_size": 9.1, "mean_absolute_difference_in_changes_between_members_as_percent_of_their_mean_size": 11.6}}}, {"quantity": "the polar shift in the film's middle, as a percentage of the crystal's", "methods_and_checks": ["Single points, in VASP unless another code is named, on r²SCAN+rVV10 structures that the learned potential PET-MAD searched, at 0 K with static nuclei. One-shot HSE06 is HSE06's energy and levels on r²SCAN+rVV10's orbitals, without self-consistency. It hasn't been checked against measurements. A search with twice the effort, from another seed, found a lower form, by over 0.02 J/m², in 0 of 40 bare films that keep their phase. The largest gain was 0.00 J/m², or 0% of their mean surface energy. The records give the forms so found, but a film with no such start may have missed as much."], "members": [{"member": "HfO2", "note": "Its faces have over 11 μC/cm² of uncancelled charge.", "r²SCAN+rVV10": 75.0}, {"member": "ZrO2", "note": "Its faces have over 11 μC/cm² of uncancelled charge.", "r²SCAN+rVV10": 73.0}, {"member": "Hf0.5Zr0.5O2", "note": "Its faces have over 11 μC/cm² of uncancelled charge.", "r²SCAN+rVV10": 77.0}]}]}